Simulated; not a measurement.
{"material": "V₃Si on InAlP₂(001)", "family": "semiconductors under one contact", "design": {"semiconductor": "InAlP2", "face": "(001)", "contact": "V3Si"}, "name": "V₃Si on InAlP₂(001)", "semiconductor": "InAlP2", "semiconductor_face": "(001)", "contact": "V3Si", "contact_structure": "A15", "contact_space_group": "Pm-3n", "spin": "none, so any magnetic order is left out", "terminating_element": null, "segregated_element": null, "method": "Periodic cells of alternating semiconductor and contact, each with two interfaces and its own orientation of the contact, which takes the strain. The learned potential PET-MAD chose each cell's endings and arrangement. Our DFT code then relaxed all but the semiconductor's middle in r²SCAN (PAW, 480 eV). A barrier joins r²SCAN's Fermi level to the bulk's HSE06 band edges through the electrostatic potential in that middle, with spin–orbit coupling in the valence edge. It and the interface energy are means of the cell's two interfaces. The interface energy is against the bulk semiconductor and the strained contact, whose strain energy is the learned potential's, at the chemical potentials given, which are in the middle of any range that is left free, and against the pure element for any added atoms. That with no reservoir has each cell at the potentials that favour it least, of those that the two crystals allow with the difference between the two mixed elements held as given. A relaxation has settled once its forces are under 0.12 eV/Å and the next step promises under 0.03 eV, or once they are under 0.35 eV/Å and two steps have gained under 0.03 eV.", "check_against_measurements": {"summary": "The calculated electron barriers were compared with 84 published values, for cleanly laid metals and a few silicides on 16 semiconductors, and their difference between two semiconductors under one contact was 0.42 eV off (root mean square), or 0.38 eV without two partly finished cases. Diamond, SiC, GaN and ZnO were then set aside, as their barriers had been 0.6 to 1.2 eV off in separate checks of changing the contact, and on the other eleven it was 0.30 eV off, against 0.58 eV for predicting none, with barriers that were 0.16 eV too low on average, and nearly 0.4 eV on ZnS, ZnTe and CdTe. The difference between two contacts on one III–V crystal was worse than predicting none, and so was that between two nitrides or other such compounds on Si or Ge. On Ge, counting a later comparison, six of the seven contacts that were calculated under 0.35 eV measure 0.49 to 0.60. The ordered alloys, InAs, GaSb, AlSb, AlP, BP, BAs, BeTe, CdSe, the polar faces of CdS, compound contacts on any of these but Si and Ge, hole barriers, interface energies and the effect of changing the face are unchecked.", "properties": {"electron barrier": {"bar": "missed, with an error in a change of 0.42 eV, against a bar of 0.40 and 1.50 for predicting no change, once two partly finished cases are counted", "least_change_taken_as_resolved": "0.45 eV"}}, "failed": {"a barrier's change between two contacts on one III–V crystal": "an error in a change of 0.22 eV, against a bar of 0.40 and 0.17 for predicting no change", "a barrier's change between two nitrides or other such compounds on Si or Ge": "an error in a change of 0.36 eV, against a bar of 0.40 and 0.26 for predicting no change"}}, "notes": ["with one cell, the barrier is that of the arrangement found, and another search could give a different one", "every interface is clean and at 0 K; the search lets the outer 3 to 4 Å of each crystal mix, which for a reactive metal can take up most or all of the contact, as that may be only 11 Å thick", "the search is short and can miss the lowest arrangement, and the barriers have no image lowering or band bending", "the k-mesh is shifted to leave out the zone's centre, so states at a band's very edge aren't sampled; a negative barrier means that the Fermi level lies in the band, and its size is rough", "VASP supplied the band edges' small steps from the k-mesh to the true extrema, and the spin–orbit shift", "the two mixed elements' chemical potentials differ as the energies of formation of InP and AlP do, or as nearly as the contact allows", "InAlP₂ is an ordered crystal, which stands for the alloy with equal parts"], "caution": "Some of these results are doubtful; see the notes after them.", "electron_barrier_eV": 0.98, "hole_barrier_eV": 1.25, "hse06_band_gap_eV": 2.23, "interface_energy_J_per_m2": 0.16, "interface_energy_with_no_reservoir_J_per_m2": 0.9, "values_are": "means over the cells", "cells_without_a_result": 0, "barrier_standard_error_eV": 0.14, "barrier_standard_error_is": "from the 0.14 eV by which such a contact's cells usually scatter", "chemical_potentials_against_the_elements_eV": {"In": -0.36, "Al": -1.1, "P": -0.36, "V": -0.34, "Si": -1.01}, "cells": [{"contact_face": "(110)", "contact_strains_percent": [5.0, -1.0], "area_angstrom2": 96.6, "formula": "Al23In24P54Si18V73", "electron_barrier_eV": 0.98, "hole_barrier_eV": 1.25, "interface_energy_J_per_m2": 0.16, "k_mesh": [4, 2, 1], "largest_force_eV_per_angstrom": 0.04, "relaxation_settled": true, "thickest_mixed_layer_angstrom": 1.3, "contact_atoms": 91, "contact_atoms_over_3.6_angstrom_from_the_semiconductors": 54, "structure_from_the_learned_potential": {"lattice_angstrom": [[8.024, 0.0, 0.0], [0.0, 12.035, 0.0], [-2.541, -0.001, 35.955]], "species": ["V", "V", "V", "V", "V", "V", "Si", "Si", "Si", "Si", "Si", "Si", "V", "V", "V", "V", "V", "V", "V", "V", "V", "V", "V", "V", "V", "V", "V", "V", "V", "V", "P", "P", "P", "P", "P", "P", "In", "In", "In", "In", "In", "In", "P", "P", "P", "P", "P", "P", "Al", "Al", "Al", "Al", "Al", "Al", "P", "P", "P", "P", "P", "P", "In", "In", "In", "In", "In", "In", "P", "P", "P", "P", "P", "P", "Al", "Al", "Al", "Al", "Al", "Al", "P", "P", "P", "P", "P", "P", "In", "In", "In", "In", "In", "In", "P", "P", "P", "P", "P", "P", "Al", "Al", "Al", "Al", "Al", "Al", "P", "P", "P", "P", "P", "P", "In", "In", "In", "In", "In", "In", "P", "P", "P", "P", "P", "Al", "Al", "P", "Al", "Al", "Al", "V", "P", "P", "P", "P", "P", "P", "V", "V", "V", "V", "V", "V", "V", "V", "V", "V", "V", "V", "V", "V", "V", "V", "V", "V", "Si", "Si", "Si", "Si", "Si", "Si", "V", "V", "V", "V", "V", "V", "V", "V", "V", "V", "V", "V", "V", "V", "V", "V", "V", "V", "Si", "Si", "Si", "Si", "Si", "Si", "V", "V", "V", "V", "V", "V", "V", "V", "V", "V", "V", "V"], "cartesian_positions_angstrom": [[0.027, 8.569, -15.662], [8.001, 11.602, -15.669], [5.372, 0.565, -15.658], [2.688, 4.557, -15.636], [2.654, 7.569, -15.642], [5.338, 3.576, -15.632], [1.998, 10.077, -14.888], [6.029, 10.094, -14.89], [4.657, 6.043, -14.833], [3.369, 2.087, -14.843], [7.329, 2.054, -14.823], [0.696, 6.075, -14.814], [4.079, 8.606, -14.168], [3.949, 11.562, -14.172], [6.615, 7.526, -14.131], [1.413, 0.609, -14.138], [6.781, 4.615, -14.055], [1.246, 3.513, -14.061], [4.018, 4.063, -13.238], [0.001, 10.083, -13.28], [1.356, 8.091, -13.254], [6.679, 0.042, -13.256], [5.361, 2.042, -13.099], [2.666, 6.089, -13.088], [5.452, 9.66, -12.397], [2.583, 10.512, -12.393], [2.755, 1.581, -12.373], [5.282, 6.556, -12.362], [7.944, 2.497, -12.3], [0.092, 5.637, -12.294], [7.314, 8.072, -11.976], [0.722, 0.058, -11.983], [4.567, 11.949, -11.934], [3.465, 8.216, -11.93], [1.99, 3.931, -11.886], [6.042, 4.189, -11.877], [5.937, 1.868, -10.182], [2.1, 6.21, -10.172], [2.046, 10.153, -9.8], [5.983, 9.951, -9.793], [1.966, 1.861, -9.776], [6.052, 6.216, -9.766], [4.08, 2.012, -8.336], [0.12, 6.036, -8.36], [7.905, 2.0, -8.359], [3.946, 6.021, -8.326], [0.006, 10.033, -8.258], [4.013, 10.03, -8.143], [-0.0, 4.018, -7.047], [4.012, 4.014, -7.022], [8.014, 0.022, -6.988], [0.019, 8.012, -6.987], [4.038, 0.03, -6.958], [3.994, 8.002, -6.952], [6.034, 0.008, -5.674], [6.023, 4.025, -5.724], [6.028, 8.004, -5.7], [2.007, 0.02, -5.702], [2.001, 3.998, -5.725], [1.998, 8.015, -5.672], [6.018, 10.03, -4.14], [6.018, 2.006, -4.14], [6.018, 6.018, -4.14], [2.006, 10.03, -4.14], [2.006, 2.006, -4.14], [2.006, 6.018, -4.14], [0.0, 10.03, -2.588], [0.0, 2.006, -2.588], [0.0, 6.018, -2.588], [4.012, 10.03, -2.588], [4.012, 2.006, -2.588], [4.012, 6.018, -2.588], [0.0, 0.0, -1.294], [0.0, 4.012, -1.294], [0.0, 8.024, -1.294], [4.012, 12.035, -1.294], [4.012, 4.012, -1.294], [4.012, 8.024, -1.294], [6.018, 0.0, 0.0], [6.018, 4.012, 0.0], [6.018, 8.024, 0.0], [2.006, 0.0, 0.0], [2.006, 4.012, 0.0], [2.006, 8.024, 0.0], [6.018, 10.03, 1.552], [6.018, 2.006, 1.552], [6.018, 6.018, 1.552], [2.006, 10.03, 1.552], [2.006, 2.006, 1.552], [2.006, 6.018, 1.552], [0.0, 10.03, 3.104], [0.0, 2.006, 3.104], [0.0, 6.018, 3.104], [4.012, 10.03, 3.104], [4.012, 2.006, 3.104], [4.012, 6.018, 3.104], [0.0, 0.0, 4.398], [0.0, 4.012, 4.398], [0.0, 8.024, 4.398], [4.012, 12.035, 4.398], [4.012, 4.012, 4.398], [4.012, 8.024, 4.398], [6.008, 0.009, 5.718], [6.038, 3.994, 5.711], [6.02, 8.028, 5.693], [2.009, 0.016, 5.689], [2.006, 3.954, 5.69], [1.989, 7.998, 5.712], [2.641, 5.945, 7.099], [5.41, 6.015, 7.121], [1.883, 10.042, 7.195], [5.929, 10.018, 7.238], [2.154, 1.986, 7.298], [6.052, 2.006, 7.303], [0.118, 2.046, 8.808], [3.858, 10.009, 8.845], [7.907, 10.041, 8.833], [4.117, 2.225, 8.931], [1.826, 6.21, 9.513], [7.948, 7.738, 9.544], [0.148, 4.362, 9.562], [6.364, 5.953, 9.503], [3.984, 0.103, 9.743], [0.072, 0.059, 10.226], [2.839, 8.489, 10.405], [4.07, 6.13, 10.571], [6.031, 0.067, 11.507], [2.181, 0.107, 11.5], [3.444, 4.067, 11.612], [4.931, 8.113, 11.612], [0.684, 8.05, 11.759], [7.509, 4.052, 11.786], [4.177, 1.738, 11.942], [1.561, 5.601, 11.978], [4.085, 10.466, 11.956], [6.714, 6.473, 11.994], [6.873, 9.679, 12.04], [1.394, 2.511, 12.074], [1.497, 10.092, 12.88], [6.787, 2.03, 12.956], [5.45, 4.066, 13.019], [4.155, 6.08, 12.996], [0.13, 0.047, 12.959], [2.831, 8.057, 12.979], [5.412, 11.537, 13.721], [2.859, 0.612, 13.719], [2.706, 3.531, 13.788], [5.564, 8.624, 13.794], [0.214, 4.612, 13.887], [0.051, 7.519, 13.887], [4.791, 2.051, 14.532], [3.473, 10.088, 14.515], [7.505, 10.097, 14.53], [0.782, 2.037, 14.552], [2.138, 6.084, 14.584], [6.15, 6.05, 14.596], [1.462, 11.599, 15.327], [6.814, 0.536, 15.336], [6.784, 3.55, 15.373], [1.495, 8.584, 15.356], [4.126, 7.603, 15.388], [4.154, 4.537, 15.397], [6.822, 8.086, 16.188], [1.466, 4.054, 16.203], [4.142, 0.05, 16.148], [0.132, 6.067, 16.257], [2.802, 2.056, 16.214], [5.479, 10.086, 16.201], [0.139, 10.579, 17.021], [2.823, 6.552, 17.056], [5.483, 2.545, 17.035], [2.8, 9.595, 17.018], [5.464, 5.581, 17.065], [0.121, 1.568, 17.034], [4.816, 8.078, 17.834], [7.484, 4.058, 17.85], [2.141, 0.057, 17.808], [0.8, 8.076, 17.832], [3.47, 4.056, 17.853], [6.144, 0.055, 17.812], [6.807, 9.604, 18.6], [1.458, 5.575, 18.64], [4.132, 1.569, 18.622], [6.831, 6.556, 18.639], [1.479, 2.546, 18.63], [4.157, 10.574, 18.596], [4.152, 6.064, 19.45], [6.816, 2.058, 19.438], [1.474, 10.086, 19.404], [5.481, 4.063, 19.507], [0.138, 0.067, 19.455], [2.804, 8.062, 19.469]]}, "structure_relaxed_in_r2scan": {"lattice_angstrom": [[8.024, 0.0, 0.0], [0.0, 12.035, 0.0], [-2.549, -0.008, 35.91]], "species": ["V", "V", "V", "V", "V", "V", "Si", "Si", "Si", "Si", "Si", "Si", "V", "V", "V", "V", "V", "V", "V", "V", "V", "V", "V", "V", "V", "V", "V", "V", "V", "V", "P", "P", "P", "P", "P", "P", "In", "In", "In", "In", "In", "In", "P", "P", "P", "P", "P", "P", "Al", "Al", "Al", "Al", "Al", "Al", "P", "P", "P", "P", "P", "P", "In", "In", "In", "In", "In", "In", "P", "P", "P", "P", "P", "P", "Al", "Al", "Al", "Al", "Al", "Al", "P", "P", "P", "P", "P", "P", "In", "In", "In", "In", "In", "In", "P", "P", "P", "P", "P", "P", "Al", "Al", "Al", "Al", "Al", "Al", "P", "P", "P", "P", "P", "P", "In", "In", "In", "In", "In", "In", "P", "P", "P", "P", "P", "Al", "Al", "P", "Al", "Al", "Al", "V", "P", "P", "P", "P", "P", "P", "V", "V", "V", "V", "V", "V", "V", "V", "V", "V", "V", "V", "V", "V", "V", "V", "V", "V", "Si", "Si", "Si", "Si", "Si", "Si", "V", "V", "V", "V", "V", "V", "V", "V", "V", "V", "V", "V", "V", "V", "V", "V", "V", "V", "Si", "Si", "Si", "Si", "Si", "Si", "V", "V", "V", "V", "V", "V", "V", "V", "V", "V", "V", "V"], "cartesian_positions_angstrom": [[0.038, 8.575, -15.639], [8.001, 11.591, -15.645], [5.394, 0.566, -15.629], [2.703, 4.564, -15.61], [2.638, 7.568, -15.619], [5.332, 3.569, -15.613], [2.008, 10.067, -14.862], [6.028, 10.102, -14.865], [4.683, 6.046, -14.837], [3.351, 2.087, -14.843], [7.354, 2.045, -14.812], [0.678, 6.085, -14.808], [4.092, 8.587, -14.137], [3.942, 11.582, -14.141], [6.604, 7.565, -14.09], [1.428, 0.57, -14.096], [6.793, 4.591, -14.023], [1.24, 3.538, -14.027], [4.017, 4.065, -13.258], [0.004, 10.083, -13.238], [1.34, 8.083, -13.222], [6.695, 0.047, -13.226], [5.345, 2.034, -13.141], [2.687, 6.094, -13.138], [5.435, 9.701, -12.352], [2.601, 10.472, -12.349], [2.765, 1.593, -12.35], [5.274, 6.537, -12.34], [7.969, 2.464, -12.238], [0.067, 5.665, -12.237], [7.295, 8.084, -11.931], [0.741, 0.046, -11.936], [4.564, 11.975, -11.904], [3.471, 8.188, -11.899], [1.996, 3.962, -11.849], [6.038, 4.158, -11.846], [5.929, 1.909, -10.201], [2.105, 6.174, -10.189], [2.026, 10.127, -9.79], [6.004, 9.968, -9.783], [1.962, 1.922, -9.77], [6.057, 6.148, -9.762], [4.088, 2.006, -8.354], [0.131, 6.03, -8.37], [7.892, 1.999, -8.37], [3.936, 6.022, -8.345], [0.005, 10.028, -8.246], [4.012, 10.027, -8.158], [-0.001, 4.015, -7.048], [4.01, 4.011, -7.028], [8.015, 0.022, -6.994], [0.012, 8.001, -6.992], [4.034, 0.022, -6.966], [3.993, 8.002, -6.96], [6.031, 0.009, -5.674], [6.02, 4.027, -5.72], [6.023, 8.003, -5.695], [2.005, 0.021, -5.697], [2.001, 3.996, -5.719], [1.994, 8.015, -5.672], [6.018, 10.03, -4.14], [6.018, 2.006, -4.14], [6.018, 6.018, -4.14], [2.006, 10.03, -4.14], [2.006, 2.006, -4.14], [2.006, 6.018, -4.14], [0.0, 10.03, -2.588], [0.0, 2.006, -2.588], [0.0, 6.018, -2.588], [4.012, 10.03, -2.588], [4.012, 2.006, -2.588], [4.012, 6.018, -2.588], [0.0, 0.0, -1.294], [0.0, 4.012, -1.294], [0.0, 8.024, -1.294], [4.012, 12.035, -1.294], [4.012, 4.012, -1.294], [4.012, 8.024, -1.294], [6.018, 0.0, 0.0], [6.018, 4.012, 0.0], [6.018, 8.024, 0.0], [2.006, 0.0, 0.0], [2.006, 4.012, 0.0], [2.006, 8.024, 0.0], [6.018, 10.03, 1.552], [6.018, 2.006, 1.552], [6.018, 6.018, 1.552], [2.006, 10.03, 1.552], [2.006, 2.006, 1.552], [2.006, 6.018, 1.552], [0.0, 10.03, 3.104], [0.0, 2.006, 3.104], [0.0, 6.018, 3.104], [4.012, 10.03, 3.104], [4.012, 2.006, 3.104], [4.012, 6.018, 3.104], [0.0, 0.0, 4.398], [0.0, 4.012, 4.398], [0.0, 8.024, 4.398], [4.012, 12.035, 4.398], [4.012, 4.012, 4.398], [4.012, 8.024, 4.398], [6.01, 0.016, 5.732], [6.038, 3.98, 5.704], [6.022, 8.05, 5.68], [2.007, 0.036, 5.703], [2.009, 3.955, 5.686], [1.989, 8.03, 5.71], [2.653, 5.966, 7.063], [5.414, 6.029, 7.079], [1.88, 10.069, 7.221], [5.937, 10.021, 7.256], [2.17, 2.004, 7.32], [6.074, 2.01, 7.334], [0.147, 2.071, 8.849], [3.868, 9.982, 8.854], [7.901, 10.052, 8.878], [4.131, 2.202, 8.959], [1.843, 6.2, 9.469], [7.968, 7.733, 9.561], [0.142, 4.386, 9.6], [6.384, 5.98, 9.445], [3.992, 0.08, 9.763], [0.069, 0.087, 10.288], [2.873, 8.431, 10.383], [4.085, 6.104, 10.534], [6.006, 0.048, 11.529], [2.205, 0.117, 11.536], [3.415, 4.057, 11.596], [4.939, 8.109, 11.611], [0.706, 8.035, 11.765], [7.492, 4.064, 11.795], [4.188, 1.759, 11.897], [1.515, 5.598, 11.983], [4.083, 10.432, 11.914], [6.734, 6.463, 11.995], [6.904, 9.699, 12.0], [1.341, 2.486, 12.03], [1.484, 10.091, 12.895], [6.791, 2.034, 12.953], [5.433, 4.063, 12.996], [4.139, 6.067, 12.971], [0.123, 0.048, 12.965], [2.817, 8.057, 12.971], [5.426, 11.534, 13.738], [2.847, 0.603, 13.743], [2.709, 3.542, 13.779], [5.558, 8.597, 13.801], [0.212, 4.581, 13.879], [0.042, 7.538, 13.872], [4.786, 2.046, 14.546], [3.481, 10.087, 14.525], [7.488, 10.095, 14.553], [0.791, 2.04, 14.567], [2.127, 6.076, 14.59], [6.15, 6.044, 14.596], [1.443, 11.594, 15.318], [6.829, 0.538, 15.33], [6.774, 3.536, 15.37], [1.499, 8.595, 15.344], [4.117, 7.593, 15.359], [4.157, 4.53, 15.365], [6.821, 8.084, 16.152], [1.464, 4.046, 16.166], [4.138, 0.048, 16.117], [0.127, 6.063, 16.253], [2.802, 2.048, 16.203], [5.473, 10.086, 16.192], [0.143, 10.567, 17.026], [2.831, 6.542, 17.051], [5.488, 2.539, 17.042], [2.793, 9.593, 17.021], [5.45, 5.584, 17.064], [0.116, 1.571, 17.036], [4.813, 8.08, 17.815], [7.482, 4.054, 17.831], [2.14, 0.053, 17.799], [0.801, 8.073, 17.812], [3.471, 4.051, 17.829], [6.144, 0.046, 17.797], [6.794, 9.608, 18.579], [1.452, 5.573, 18.601], [4.122, 1.568, 18.59], [6.838, 6.543, 18.599], [1.488, 2.533, 18.596], [4.161, 10.564, 18.578], [4.149, 6.059, 19.407], [6.809, 2.055, 19.403], [1.47, 10.081, 19.37], [5.479, 4.057, 19.512], [0.132, 0.061, 19.465], [2.802, 8.06, 19.472]]}}], "notes_on_the_results": {"notes": ["in cell 1 the two interfaces together are rich in the semiconductor's anions, as the search could choose among a face's endings and add atoms; a real contact with fewer to draw on could have another barrier", "the search could add or remove atoms at the chemical potentials given, as if from a reservoir, and the interface energy includes what that gained; had the two crystals been their only source, with pure elements left over or the alloy's proportions shifted, the same cells would give 0.90 J/m², or less if those elements reacted in turn", "along (001) this ordered alloy is a stack of pure planes, and the search tried only three of each face's four endings, so which parent compound's layer meets the contact, and a surplus of up to a plane, may come from that limit or from only a slight preference"]}, "run_times": ["structure search with the learned potential PET-MAD, 2 runs (173 to 192 atoms): 668 to 1,501 s each on 16 vCPUs (AMD EPYC, Intel Xeon).", "r²SCAN relaxation in our DFT code (192 atoms): 272 s on 16 vCPUs (AMD EPYC).", "r²SCAN single point in our DFT code (192 atoms): 1,368 s on 16 vCPUs (AMD EPYC)."]}